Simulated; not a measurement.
{"conductor": "Cu (fcc)", "space_group": "Fm-3m (225)", "shape": "a free-standing (110) film", "atoms_in_the_bare_cut's_repeat": "Cu9", "nominal_thickness_nm_at_r²SCAN's_lattice": 1.14, "series": ["The (110) films of Cu (fcc)", "Conductors' bare films of about 1.15 nm in thickness"], "about": "The ballistic conductance counts the channels that are open along the current, with the atoms at rest. It's the most that this perfect periodic structure could pass, with ideal contacts, and isn't a resistivity: a real line conducts far less once it's longer than a mean free path, and roughness can scatter its surface's states most.", "method": "Plane-wave PAW DFT in VASP, in r²SCAN, PBEsol and RPBE, at 450 eV, with the datasets Cu, about 15 Å of vacuum and no dipole correction. The structure is r²SCAN's, and in PBEsol and RPBE it's scaled evenly to that method's own bulk volume, without being relaxed again. The self-consistent run, which gives the work function, has a Gaussian smearing of 0.06 eV, and k-points that span 96 Å or more. In its fixed potential we took the bands and their slopes at 2799 k-points in r²SCAN, on a mesh that is 4 times as fine near the Fermi level. Our own script then continued each level linearly across its cell of that mesh, found the chemical potential at 300 K, and averaged the number of open channels over the electrons' energies. The bulk's values are calculated likewise, along the same direction. The nominal thickness is that of a layer that holds the conductor's atoms at the bulk's mean volume for an atom. The excess energy is at 0 K, over as much of the bulk crystal as its atoms make. 1 fΩ m² is 10⁻¹⁵ Ω m², and one quantum is 77.5 µS.", "structure_found_by": "It's a flat cut through the crystal. It keeps r²SCAN's bulk lattice along its plane, in the shortest repeat. PBEsol relaxed all its atoms, both as cut and from a shaken start with no symmetry. The shaken one ended no lower, to within 5 meV, so r²SCAN then relaxed the other. Longer repeats and other packings weren't searched, so it needn't be the lowest form, and a real film might reconstruct or break up. r²SCAN's relaxation has 0.1 eV of smearing, and k-points that span 40 Å or more. With those it also tried a start with parallel moments and one with mixed signs. No moment of 0.1 μB stayed that lowers the cell by 3 meV, so the final runs start with no spin.", "tests": "Our sums gave free electrons' exact conductance within 1% in one, two and three dimensions, but they can miscount at a node or a small gap, usually upwards, unless the mesh there is very fine. Several metals' bulk conductances are within about 1% of those that a second code, our DFT code, gave by another method, and CoSi's and CuAl2's within 3%. A finer mesh moved most tested bulks' by at most about 1%. In seven films, of Cu, Ru, Mo, NiAl, MoP, CoSi and NbAs, a cutoff of 600 eV, 5 Å more vacuum, denser k-points or a finer mesh for the bands moved r²SCAN's conductance by at most 1.1%, its excess energy by 0.4% and its work function by 0.03 eV (0.7%). ", "lab_check": "The conductance hasn't been checked against measurements. The work functions missed our check, on 24 clean faces of ten elements, in films of 1.5 nm or more, against Derry, Kern and Worth's recommended values (as arXiv:1902.07811 quotes them). On average r²SCAN's were 0.28 eV (5.9%) off, PBEsol's 0.20 eV (4.2%) and RPBE's 0.41 eV (8.7%), mostly too low, where our mark was 5%. Their changes between faces were 38 to 43% off, against a mark of 35%, though about 89% had the right sign.", "results": {"r²SCAN": {"ballistic_conductance_along": {"[1-10]": {"in_quanta_of_2e2_over_h_per_nm_of_width": 17.4, "per_area_of_the_cross_section_per_fOhm_m2": 1.19, "the_bulk's_per_fOhm_m2": 1.17, "over_the_bulk's": 1.01, "quanta_with_the_chemical_potential_shifted_by_eV": {"-0.2": 17.0, "-0.1": 17.4, "+0.1": 17.1, "+0.2": 17.1}, "conductivity_over_the_bulk's_if_all_states_had_one_lifetime": 0.995}, "[001]": {"in_quanta_of_2e2_over_h_per_nm_of_width": 14.1, "per_area_of_the_cross_section_per_fOhm_m2": 0.958, "the_bulk's_per_fOhm_m2": 1.11, "over_the_bulk's": 0.866, "quanta_with_the_chemical_potential_shifted_by_eV": {"-0.2": 13.8, "-0.1": 14.0, "+0.1": 14.2, "+0.2": 14.3}, "conductivity_over_the_bulk's_if_all_states_had_one_lifetime": 0.78}}, "density_of_states_at_the_chemical_potential_per_eV_and_atom_of_the_conductor": 0.269, "the_bulk's_density_of_states": 0.282, "work_function_eV": 4.29, "excess_energy_eV_per_atom": 0.224, "excess_energy_per_nominal_surface_J_m2": 1.79}, "PBEsol": {"lengths_scaled_by": 0.9966, "ballistic_conductance_along": {"[1-10]": {"in_quanta_of_2e2_over_h_per_nm_of_width": 17.5, "per_area_of_the_cross_section_per_fOhm_m2": 1.2, "the_bulk's_per_fOhm_m2": 1.18, "over_the_bulk's": 1.01, "quanta_with_the_chemical_potential_shifted_by_eV": {"-0.2": 16.9, "-0.1": 17.5, "+0.1": 17.2, "+0.2": 17.3}, "conductivity_over_the_bulk's_if_all_states_had_one_lifetime": 0.996}, "[001]": {"in_quanta_of_2e2_over_h_per_nm_of_width": 14.1, "per_area_of_the_cross_section_per_fOhm_m2": 0.966, "the_bulk's_per_fOhm_m2": 1.12, "over_the_bulk's": 0.864, "quanta_with_the_chemical_potential_shifted_by_eV": {"-0.2": 13.8, "-0.1": 14.0, "+0.1": 14.2, "+0.2": 14.4}, "conductivity_over_the_bulk's_if_all_states_had_one_lifetime": 0.777}}, "density_of_states_at_the_chemical_potential_per_eV_and_atom_of_the_conductor": 0.282, "the_bulk's_density_of_states": 0.295, "work_function_eV": 4.43, "excess_energy_eV_per_atom": 0.234, "excess_energy_per_nominal_surface_J_m2": 1.88}, "RPBE": {"lengths_scaled_by": 1.0272, "ballistic_conductance_along": {"[1-10]": {"in_quanta_of_2e2_over_h_per_nm_of_width": 17.0, "per_area_of_the_cross_section_per_fOhm_m2": 1.12, "the_bulk's_per_fOhm_m2": 1.12, "over_the_bulk's": 1.01, "quanta_with_the_chemical_potential_shifted_by_eV": {"-0.2": 16.5, "-0.1": 17.1, "+0.1": 16.7, "+0.2": 16.9}, "conductivity_over_the_bulk's_if_all_states_had_one_lifetime": 0.987}, "[001]": {"in_quanta_of_2e2_over_h_per_nm_of_width": 13.6, "per_area_of_the_cross_section_per_fOhm_m2": 0.903, "the_bulk's_per_fOhm_m2": 1.05, "over_the_bulk's": 0.86, "quanta_with_the_chemical_potential_shifted_by_eV": {"-0.2": 13.2, "-0.1": 13.5, "+0.1": 13.8, "+0.2": 14.0}, "conductivity_over_the_bulk's_if_all_states_had_one_lifetime": 0.768}}, "density_of_states_at_the_chemical_potential_per_eV_and_atom_of_the_conductor": 0.297, "the_bulk's_density_of_states": 0.309, "work_function_eV": 4.14, "excess_energy_eV_per_atom": 0.171, "excess_energy_per_nominal_surface_J_m2": 1.29}}, "agreement_on_the_conductance_per_area": {"[1-10]": {"range_across_methods_as_percent_of_their_mean": 6, "it_is": "within 3% of the bulk's in at least one method"}, "[001]": {"range_across_methods_as_percent_of_their_mean": 7, "it_is": "below the bulk's in every method"}}, "inside_the_film": {"about": "In r²SCAN. The shares of the conductance along [1-10] weigh each state by its projections on the atoms' spheres, which favour d orbitals.", "layers": 9, "spacings_of_the_top_layers_in_the_bulk_and_here_A": [[1.264, 1.138], [1.264, 1.315], [1.264, 1.255]], "percent_of_the_conductance_by_layer_from_the_top": [["Cu", 10.6], ["Cu", 11.4], ["Cu", 11.2], ["Cu", 10.7], ["Cu", 12.1], ["Cu", 10.7], ["Cu", 11.2], ["Cu", 11.4], ["Cu", 10.6]]}, "structure_in_r²SCAN": {"repeat_A": [[2.5284, 0.0, 0.0], [0.0, 3.5756, 0.0]], "currents'_directions": {"[1-10]": [1.0, 0.0, 0.0], "[001]": [0.0, 1.0, 0.0]}, "atoms_A": [["Cu", 0.0, 0.0, 7.571], ["Cu", 1.264, 1.788, 8.709], ["Cu", 0.0, 0.0, 10.023], ["Cu", 1.264, 1.788, 11.279], ["Cu", 0.0, 0.0, 12.55], ["Cu", 1.264, 1.788, 13.821], ["Cu", 0.0, 0.0, 15.077], ["Cu", 1.264, 1.788, 16.391], ["Cu", 0.0, 0.0, 17.529]]}, "run_times": ["r²SCAN relaxation of a bulk crystal, in VASP (1 atoms): 18 s on 16 vCPUs (AMD EPYC).", "r²SCAN bands of a bulk crystal, in VASP (1 atoms): 175 s on 16 vCPUs (AMD EPYC).", "PBEsol relaxation of a bulk crystal, in VASP, 2 runs (1 atoms): 5 to 10 s each on 16 vCPUs (AMD EPYC).", "PBEsol bands of a bulk crystal, in VASP (1 atoms): 83 s on 16 vCPUs (AMD EPYC).", "RPBE relaxation of a bulk crystal, in VASP, 2 runs (1 atoms): 6 to 14 s each on 16 vCPUs (AMD EPYC).", "RPBE bands of a bulk crystal, in VASP (1 atoms): 78 s on 16 vCPUs (AMD EPYC).", "PBEsol relaxation of a film, in VASP, 2 runs (9 atoms): 172 to 445 s each on 16 vCPUs (AMD EPYC).", "r²SCAN relaxation of a film, in VASP (9 atoms): 713 s on 16 vCPUs (AMD EPYC).", "r²SCAN single point of a film, in VASP, 2 runs (9 atoms): 549 to 663 s each on 16 vCPUs (AMD EPYC).", "r²SCAN bands of a film, in VASP (9 atoms): 8,181 s on 16 vCPUs (Intel Xeon).", "r²SCAN single point of a bulk crystal, in VASP (1 atoms): 209 s on 16 vCPUs (AMD EPYC).", "PBEsol bands of a film, in VASP (9 atoms): 3,500 s on 16 vCPUs (AMD EPYC).", "PBEsol single point of a bulk crystal, in VASP (1 atoms): 167 s on 16 vCPUs (AMD EPYC).", "RPBE bands of a film, in VASP (9 atoms): 4,156 s on 16 vCPUs (Intel Xeon).", "RPBE single point of a bulk crystal, in VASP (1 atoms): 144 s on 16 vCPUs (AMD EPYC)."]}